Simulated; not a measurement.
{"formula": "ThRhGa", "space_group": "P-62m", "property": "surface energy and work function", "of": {"face": "(1 0 -1 0)", "termination": "Th, with Rh at 0.51 Å beneath it as cut"}, "method": {"name": "r²SCAN on a slab", "program": "dft", "known_error": "In our r²SCAN tests, work functions were 0.2 eV too low on average and up to 0.7 (37 faces of 16 crystals), and five elements' mean surface energies within 21% of measurement; compounds' are untested."}, "notes": ["The surface stress is rough: in our test on one face of a metal, it went from 0.8 to 1.9 N/m with the mesh and the thickness.", "The cut breaks 13.6 Th–Ga (3.25 Å), 13.6 Th–Rh (2.98 Å), 13.6 Th–Th (3.74 Å) and 6.8 Rh–Ga (2.82 Å) bonds per nm², for the two new faces together.", "The slab is bare and stoichiometric. A learned potential (PET-OMat) chose its cut and starting positions, from which r²SCAN relaxed it. A reconstruction may have been missed, and no other thickness was tried.", "The values leave out spin–orbit coupling."], "values": {"surface_energy_J_per_m2": 1.51, "work_function_eV": 2.87, "tensile_surface_stress_averaged_over_directions_N_per_m": 1.5, "outer_atoms_move_out_from_slab_middle_A": {"Th": -0.23}}, "structure": {"cell": {"a": 7.183, "c": 4.092}, "sites": [["Th", "3f", 0.4154, 0, 0], ["Rh", "1a", 0, 0, 0], ["Rh", "2d", "1/3", "2/3", 0.5], ["Ga", "3g", 0.7664, 0, 0.5]], "relaxed_in": "r²SCAN", "starting_structure": "a calculated one from the Materials Project", "slab": {"atoms": 27, "thickness_A": 18.7, "surface_cell": {"a": 4.09, "b": 7.18, "gamma": 90.0}}}, "ground_state": {"method": "r²SCAN", "program": "dft", "energy_above_hull_meV_per_atom": 0, "magnetic_order": "none"}, "run_times": {"this_property": ["The learned potential PET-OMat, first guess at the structure, which DFT may not use (9 atoms): 7 s on 4 vCPUs (AMD EPYC).", "The learned potential PET-OMat, screening and relaxations of candidate slabs, 3 runs (at most 112 atoms): from 24 s (1 face) to 3.2 min (11 faces) on 16 vCPUs (AMD EPYC), summing to 4.3 min.", "r²SCAN relaxation in a fixed cell, 3 runs (cell with vacuum): from 34 s (27 atoms, 36 k-points, 5 steps) to 83 s (36 atoms, 25 k-points, 5 steps) on 16 vCPUs (AMD EPYC), summing to 3.0 min.", "r²SCAN single point, 3 runs (cell with vacuum): from 23 s (27 atoms, 64 k-points) to 80 s (27 atoms, 112 k-points) on 16 vCPUs (AMD EPYC), summing to 2.9 min.", "r²SCAN single point, 3 runs (9 atoms): from 33 s (1,024 k-points) to 2.2 min (1,225 k-points) on 4 vCPUs (AMD EPYC), summing to 4.8 min.", "Together these used 3.1 vCPU-hours.", "These runs were for 3 cuts of its faces together."]}}